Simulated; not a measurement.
{"formula": "Ca4GeP4", "space_group": "P4_2/nmc", "property": "effective masses", "method": {"name": "r²SCAN without spin–orbit coupling or phonons, as the bare bands' conductivity masses, averaged over each edge's carriers at 300 K", "program": "The DFT code and BoltzTraP2 26.3.1"}, "notes": ["A carrier's mass is the harmonic mean over directions.", "The distance to the next band is the least at one k-point, among the states within 0.1 eV of the edge.", "Spin–orbit coupling splits a degenerate valence top, and can make the holes' density-of-states mass lighter."], "caution": "Some of these results are doubtful; see the notes after them.", "values": {"electron_mass_mₑ": 0.53, "electron_masses_by_direction_mₑ": {"in the ab plane": 0.44, "along c": 0.89}, "electron_density_of_states_mass_mₑ": 0.55, "effective_density_of_conduction_states_at_300_K_per_cm3": 1e+19, "conduction_bottom_at": "Γ", "distance_to_the_next_conduction_band_eV": 0.66, "hole_mass_mₑ": 1.0, "hole_masses_by_direction_mₑ": {"in the ab plane": 0.76, "along c": 2.8}, "hole_density_of_states_mass_mₑ": 2.0, "effective_density_of_valence_states_at_300_K_per_cm3": 7.2e+19, "valence_top_at": "Γ", "distance_to_the_next_valence_band_eV": 0.0}, "structure": {"origin_choice": 2, "cell": {"a": 8.295, "c": 6.191}, "sites": [["Ca", "8g", 0.25, 0.0184, 0.5696], ["Ge", "2a", 0.75, 0.25, 0.75], ["P", "8g", 0.25, 0.517, 0.0369]], "relaxed_in": "r²SCAN", "starting_structure": "a calculated one from the Alexandria database"}, "ground_state": {"method": "r²SCAN", "program": "dft", "energy_above_hull_meV_per_atom": 26, "magnetic_order": "none"}, "notes_on_the_results": {"notes": ["Two bands meet at the valence top.", "The gap of these bands, 0.42 eV, is well under HSE06's with spin–orbit coupling, 0.79, so their edges may be other states than the real ones, or have other shapes.", "The remaining notes are on the crystal's structure and ground state.", "The crystal lies 26 meV per atom above another structure of this formula, one built by analogy with a form of Ca₄SiP₄, in space group P-43n.", "In r²SCAN, a gap as narrow as this crystal's is often half the real one, or less."], "on_the_method": {"known_error": "These bands' gap is far from HSE06's, which our tests don't cover, and a light band's mass can then be off by a factor of two or more."}}, "run_times": {"this_property": ["r²SCAN single point with band energies, 6 runs (18 atoms, 54 k-points): from 9 s (bands at 24 k-points) to 22 s (bands at 320 k-points) on 16 vCPUs (AMD EPYC), summing to 96 s.", "BoltzTraP2, band interpolation and Boltzmann transport (18 atoms, 5 bands, 328 irreducible k-points): 14 s on 4 vCPUs (AMD EPYC).", "Together these used 27 vCPU-minutes."]}}